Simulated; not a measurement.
{"formula": "CrPHS", "space_group": "R3m", "property": "spin–orbit splittings at the band edges", "method": {"name": "r²SCAN with spin–orbit coupling", "program": "dft", "known_error": "In our tests on 11 semiconductors with no atom heavier than tellurium, r²SCAN's split-off energies were typically 5% under the measured ones (in Carrier and Wei, arXiv:cond-mat/0403409), while its gaps are usually too narrow, and its spin splittings have had only one test against measurement (Sakano et al., arXiv:1205.3005)."}, "notes": ["The bands, and so the gap, were made self-consistent with spin–orbit coupling, with no atom moved.", "Coordinates of k are in the reciprocal axes of the conventional cell."], "caution": "The crystal's structure or ground state is in some doubt; see the notes after the results.", "values": {"r²SCAN_gap_without_the_coupling_eV": 0.79, "r²SCAN_gap_with_the_coupling_eV": 0.78, "valence_top_at": "near k = (0.33, 0.33, 0.5)", "conduction_bottom_at": "near k = (0.33, 0.33, 0.5)", "valence_spin_splitting_meV": 68, "conduction_spin_splitting_meV": 3}, "structure": {"cell": {"a": 3.109, "c": 19.382}, "sites": [["Cr", "3a", 0, 0, 0], ["P", "3a", 0, 0, 0.4042], ["H", "3a", 0, 0, 0.4774], ["S", "3a", 0, 0, 0.26]], "relaxed_in": "r²SCAN+rVV10", "starting_structure": "a calculated one from the Alexandria database"}, "ground_state": {"method": "r²SCAN+rVV10", "program": "dft", "energy_above_hull_meV_per_atom": 207, "magnetic_order": "none"}, "notes_on_the_results": {"notes": ["Without the coupling, neither edge is a threefold level that lies clear of the other bands, so no split-off energy is given.", "Spins at the valence edge: the band's two branches lie 68 meV apart, with their spins along [1 0 3]. The edge is a valley away from the k-points at which time reversal makes them meet, so it has no linear coefficient.", "Spins at the conduction edge: the band's two branches lie 2.9 meV apart. The edge is a valley away from the k-points at which time reversal makes them meet, so it has no linear coefficient.", "The remaining notes are on the crystal's structure and ground state.", "The crystal's relaxation began in space group Cm with 4 atoms in the primitive cell, and ended within 0.03 Å of the higher symmetry of space group R3m.", "At its size, the gap in r²SCAN+rVV10 is typically 20 to 40% too narrow, by our tests, and can be under half the real one."]}, "run_times": {"this_property": ["r²SCAN single point, 2 runs (4 atoms): 9 s (180 k-points) and 18 s (720 k-points) on 4 vCPUs (Intel Xeon).", "r²SCAN single point with band energies, 3 runs (4 atoms, 400 k-points): from 13 s (bands at 75 k-points) to 22 s (bands at 576 k-points) on 4 vCPUs (Intel Xeon), summing to 51 s.", "r²SCAN+SOC single point with band energies (4 atoms, 288 k-points, with a search for the band edges over many further k-points): 13 s on 16 vCPUs (Intel Xeon).", "Together these used 8.7 vCPU-minutes."]}}